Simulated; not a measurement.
{"film": "amorphous Al₂SiO₅", "guest": "Al", "method": "Plane-wave PAW DFT in our DFT code, at Γ, in fixed periodic cells with one added atom of the guest. Many starts were proposed by a learned potential, and r²SCAN found every structure here, with a cutoff of 330 eV, coarse grids and a held total spin. Energies are single points at those structures, with a free spin and the program's search for lower electronic states, in r²SCAN, r²SCAN+rVV10 and PBEsol at 570 eV, and in HSE06 and DD-PBE0 at 510 eV. (The cutoffs are smooth, and the program's warnings quote their upper ends, 10% higher.) Another method may prefer another site, spin or path than r²SCAN's. DD-PBE0 is PBE0 with 1/ε∞ of exact exchange, here 0.39. A full shell with a wide gap was tested for a magnetic state only in r²SCAN. There is no spin–orbit coupling, and no thermal or zero-point term. A cell's highest filled and lowest empty Kohn–Sham levels are given where they lie at the guest, shifted for its images, which can put them outside the gap.", "cells": "The film is modelled by 6 periodic cells, with no surface, which were chosen from 8 for a low energy, a wide gap and few dangling bonds. First the learned potential PET-MAD-S 1.6 quenched them from the melt at a median rate of about 70 K/ps, with springs to keep hot anions from pairing. r²SCAN, in an earlier build of our DFT code, then aged each by keeping whichever of over 100 local disturbances lowered it, and r²SCAN+rVV10 relaxed it to zero stress. This record uses 2 of them.", "check_against_measurements": "We found no measured energy of solution or charge level to check these against. Ten ions' bonds in silica, two silicate glasses and As₂Se₃ were a mean of 3.7% from those in X-ray absorption, and mostly too long, which missed our mark of 3%. The measured ions have compensating charges nearby, which these lack, and six are in a glass of another composition.", "known_errors": "Cells scatter by a median 0.14 eV, and in 10 trials another seed's first search moved the stablest energy by a mean of 0.15 eV (each about 6% of a typical one), and at worst by 0.65 eV. In cells four times as large, 9 energies at charge +1 moved by a mean of 0.02 eV (about 1%), 16 at +2 by 0.10 eV (2%), and 10 at higher charges by 0.25 eV (5%), and at worst by 0.53 eV. About a tenth of charged sites have a potential that is centred away from the guest, and can be further off. VASP's r²SCAN, at the same structures, differed from 21 energies of solution by a mean of 0.04 eV (1.5%). A search twice as hard found a site over 0.1 eV lower for 16 of 81 charges, and ended that much higher for 3. Real films have rarer and deeper sites, and other defects, than a few small cells do, and their density may differ.", "film_alone": {"atoms_in_a_cell": {"Al": 28, "O": 70, "Si": 14}, "density_g_per_cm3": 2.85, "r²SCAN_permittivity_at_Γ_as_a_median_of_three_cells": {"static": 6.53, "optical": 2.55}, "gap_at_Γ_eV": {"r²SCAN": 4.64, "r²SCAN+rVV10": 4.55, "PBEsol": 3.92, "HSE06": 5.75, "DD-PBE0": 7.94}}, "definitions": "An energy of solution is that of moving one atom from its own crystal (fcc Al, relaxed in each semilocal method on a dense mesh), or from the vacuum, to the lowest site found in a cell. Any electrons go to or from the middle of that method's gap. A real contact sets another Fermi level, and each eV higher adds the charge × 1 eV, so a negative energy needn't mean that the metal dissolves. A charge is the whole cell's, and needn't be the guest's oxidation state. Its images are corrected by Kumagai and Oba's scheme. Charges from 0 to +3 were tried. A learned potential relaxed over 100 starts in a cell, in its voids and its bonds, and at each charge r²SCAN relaxed the lowest few and some others. In cell 1 r²SCAN also started from low sites found there for Mn, Mo and Ru. In cell 2 r²SCAN also started from low sites found there for Mn, In and Al. The guest replaces no atom, so a slow reaction with the film could end lower. A charge has values only if r²SCAN leaves no loose electron, hole or spin in the film in at least half of the cells, though the film's own bonds may take up or give a pair of electrons. A level under 0 or over the gap lies in a band. Two of the film's atoms count as bonded up to 0.33 Å over their covalent radii's sum, unless both are Si, Ge, B or P and they share two or more N, O or C neighbours. A bond is listed as broken or made only if their distance also changes by over 0.5 Å, and a metal's contacts with metals, Si or Ge aren't listed.", "stablest_charge_at_mid-gap": {"r²SCAN": "+3", "r²SCAN+rVV10": "+3", "PBEsol": "+3", "HSE06": "+3", "DD-PBE0": "+3"}, "its_mean_energy_of_solution_eV": {"from_its_crystal": {"r²SCAN": -1.37, "r²SCAN+rVV10": -1.58, "PBEsol": -1.42}, "from_the_free_atom": {"r²SCAN": -4.95, "r²SCAN+rVV10": -5.32, "PBEsol": -5.22, "HSE06": -5.58, "DD-PBE0": -6.41}}, "references'_moments_μB": {"the_free_atom": 1.0}, "mean_charge_levels_over_the_valence_edge_eV": {"r²SCAN": {"+3/+1": 2.73, "+1/0": 3.87}, "r²SCAN+rVV10": {"+3/+1": 2.71, "+1/0": 3.83}, "PBEsol": {"+3/+1": 2.33, "+1/0": 3.5}, "HSE06": {"+3/+1": 3.61, "+1/0": 4.8}, "DD-PBE0": {"+3/+1": 4.97, "+1/0": 6.18}}, "methods_agree_on": {"the_stablest_charge": true, "the_sign_from_its_crystal": true, "the_sign_from_the_free_atom": true}, "by_charge": {"0": {"mean_from_its_crystal_eV": {"r²SCAN": 1.02, "r²SCAN+rVV10": 0.84, "PBEsol": 0.86}, "mean_from_the_free_atom_eV": {"r²SCAN": -2.57, "r²SCAN+rVV10": -2.89, "PBEsol": -2.95, "HSE06": -2.18, "DD-PBE0": -2.2}, "r²SCAN_lowest_sites": {"cell 1": {"from_its_crystal_eV": 1.3, "film's_bonds_changed": {"broken": {"Al–O": 7, "Si–O": 2}, "made": {"Al–O": 6, "Si–O": 1}}, "neighbours_Å": "O 1.76, O 1.78, O 1.79, O 1.83, O 1.91", "guest's_Bader_charge_e": 2.59, "cell's_moment_μB": 1.0, "guest's_Hirshfeld_moment_μB": 0.01, "atoms_within_3.6_Å_of_the_guest_xyz": "O 1.15 -0.38 -1.27; O -1.55 -0.86 -0.21; O -0.34 1.64 -0.64; O 0.91 0.88 1.33; O 0.27 -1.39 1.27; Si 1.44 -0.51 2.07; Al 1.14 2.42 0.16; Al -0.83 -2.61 0.58; Si 0.88 0.16 -2.73; Si -3.05 -0.25 -0.24; O -0.71 0.40 -3.01; Al -1.59 1.92 -1.87; O 2.92 1.79 -0.02; O 0.01 -3.37 -0.72; O -3.03 0.82 -1.45"}, "cell 2": {"from_its_crystal_eV": 0.74, "film's_bonds_changed": {"broken": {"Al–O": 7, "Si–O": 1}, "made": {"Al–O": 8}}, "neighbours_Å": "O 1.73, O 1.90, O 1.91, O 2.43", "guest's_Bader_charge_e": 1.94, "cell's_moment_μB": 1.0, "guest's_Hirshfeld_moment_μB": 0.45, "highest_filled_level": {"over_the_film's_valence_edge_eV": 3.14, "share_on_the_guest": 0.46}, "atoms_within_3.6_Å_of_the_guest_xyz": "O -1.00 -0.36 -1.36; O -0.87 -0.40 1.64; O 0.95 -1.61 0.41; O -0.08 2.30 -0.79; Al -0.25 -2.15 1.92; Al 1.67 2.45 -0.81; O 0.20 1.64 2.64; Si -1.08 0.66 2.91; Al 2.51 -1.21 1.57; O 2.49 1.21 -1.78; Si -2.14 -0.59 -2.44; O 3.48 -0.21 0.36; O -3.04 -1.74 0.50; Al 1.83 -3.04 -0.33; O 1.30 -1.86 2.77"}}}, "+1": {"mean_from_its_crystal_eV": {"r²SCAN": -0.53, "r²SCAN+rVV10": -0.71, "PBEsol": -0.68}, "mean_from_the_free_atom_eV": {"r²SCAN": -4.12, "r²SCAN+rVV10": -4.45, "PBEsol": -4.49, "HSE06": -4.11, "DD-PBE0": -4.41}, "r²SCAN_lowest_sites": {"cell 1": {"from_its_crystal_eV": -0.3, "charge_correction_in_that_eV": 0.28, "film's_bonds_changed": {"broken": {"Al–O": 7, "Si–O": 2}, "made": {"Al–O": 7, "Si–O": 1}}, "neighbours_Å": "O 1.76, O 1.78, O 1.82, O 1.83, O 1.90", "guest's_Bader_charge_e": 2.59, "cell's_moment_μB": 0, "highest_filled_level": {"over_the_film's_valence_edge_eV": 0.18, "share_on_the_guest": 0.0}, "atoms_within_3.6_Å_of_the_guest_xyz": "O 1.12 -0.42 -1.29; O -1.59 -0.79 -0.14; O 0.89 0.90 1.30; O -0.32 1.64 -0.74; O 0.30 -1.40 1.26; Si 1.43 -0.49 2.08; Al 1.13 2.46 0.11; Al -0.78 -2.66 0.60; Si 0.84 0.12 -2.74; Al -1.70 1.64 -1.81; O -0.76 0.35 -2.99; Si -3.13 -0.31 -0.13; O 2.88 1.83 -0.10; O 0.03 -3.38 -0.73; O -3.18 0.76 -1.35"}, "cell 2": {"from_its_crystal_eV": -0.77, "charge_correction_in_that_eV": 0.43, "film's_bonds_changed": {"broken": {"Al–O": 4, "Si–O": 1}, "made": {"Al–O": 5}}, "neighbours_Å": "O 1.76, O 1.76, O 1.80, O 1.83", "guest's_Bader_charge_e": 2.59, "cell's_moment_μB": 0, "atoms_within_3.6_Å_of_the_guest_xyz": "O 0.53 1.67 0.05; O -1.70 0.37 0.23; O -0.09 -1.12 -1.41; O 1.16 -1.17 0.78; O 2.25 0.61 -1.58; Al 1.47 -0.76 -2.30; Al -2.26 1.29 -1.27; O -1.10 1.03 -2.54; Si -2.29 0.64 1.79; Al 2.32 1.87 -0.21; O -0.98 0.94 2.66; Si 2.78 -0.85 1.14; O 2.95 0.77 1.01; Al 0.62 -2.88 1.31; Al -0.15 3.27 -0.41; Si -1.10 -2.22 -2.23; O -1.90 2.94 -0.69"}}}, "+3": {"mean_from_its_crystal_eV": {"r²SCAN": -1.37, "r²SCAN+rVV10": -1.58, "PBEsol": -1.42}, "mean_from_the_free_atom_eV": {"r²SCAN": -4.95, "r²SCAN+rVV10": -5.32, "PBEsol": -5.22, "HSE06": -5.58, "DD-PBE0": -6.41}, "r²SCAN_lowest_sites": {"cell 1": {"from_its_crystal_eV": -1.49, "charge_correction_in_that_eV": 2.04, "film's_bonds_changed": {"broken": {"Al–O": 7}, "made": {"Al–O": 6}}, "neighbours_Å": "O 1.74, O 1.81, O 1.83, O 1.89, O 1.89", "guest's_Bader_charge_e": 2.59, "cell's_moment_μB": 0, "atoms_within_3.6_Å_of_the_guest_xyz": "O 1.07 -0.60 -1.24; O 0.71 0.91 1.39; O -0.16 1.62 -0.83; O 0.18 -1.38 1.28; O -1.85 -0.15 -0.38; Si 1.16 -0.40 2.26; Al -1.71 1.29 -1.56; Al 1.17 2.39 0.14; Si 0.83 -0.03 -2.70; O -0.78 0.13 -2.92; Al -0.50 -2.91 0.81; Si -3.01 -0.95 0.42; O 2.89 1.60 -0.01; O -2.26 -2.29 1.07; O 2.66 -0.88 2.02; O 0.04 -3.52 -0.67"}, "cell 2": {"from_its_crystal_eV": -1.24, "charge_correction_in_that_eV": 1.9, "film's_bonds_changed": {"broken": {"Al–O": 7}, "made": {"Al–O": 6}}, "neighbours_Å": "O 1.75, O 1.76, O 1.83, O 1.88, O 2.42", "guest's_Bader_charge_e": 2.59, "cell's_moment_μB": 0, "atoms_within_3.6_Å_of_the_guest_xyz": "O -1.73 -0.14 -0.16; O 0.71 1.53 0.49; O 0.46 -0.39 -1.73; O -0.07 -0.96 1.61; O 2.10 -1.09 0.55; Si 1.52 -1.13 2.05; Al -0.22 1.02 -2.71; O -0.72 2.32 -1.65; Al 0.10 2.56 1.81; Al -2.86 -0.84 1.01; Al -2.56 -0.82 -1.65; Al 0.37 -2.22 -2.25; O -1.48 1.98 2.12; O -1.49 -2.28 -2.02; Al 2.10 2.66 0.22; O -1.84 0.27 -2.87; Al -0.71 -2.54 2.33"}}}}, "charges_with_no_value": {"+2": "In r²SCAN an electron lies in the film, away from the guest, in most or all of the cells."}, "doubts": ["Some of these results are doubtful; see the notes after them."], "notes_on_the_results": {"doubts": ["At charge 0 in cell 1, in r²SCAN, r²SCAN+rVV10, PBEsol, HSE06 and DD-PBE0, an electron lies in the film, away from the guest."]}, "run_times": ["the guest's starting places, by geometry alone, 2 runs: 6 to 7 s each on 4 vCPUs (AMD EPYC).", "relaxations with a learned potential, and not DFT, 16 runs (113 atoms): 5 to 25 s each on one shared H100.", "relaxations at each charge, in r²SCAN at the searches' cutoff, in our DFT code, 2 runs (113 atoms): 594 to 1,426 s each on 8 vCPUs (AMD EPYC, Intel Xeon).", "relaxations at each charge, in r²SCAN at the searches' cutoff, in our DFT code, 10 runs (113 atoms): 118 to 566 s each on 4 vCPUs (AMD EPYC, AMD EPYC 9755).", "single points in r²SCAN, then r²SCAN+rVV10, then PBEsol, with the search for lower states, in our DFT code, 10 runs (112 to 113 atoms): 40 to 288 s each on 8 vCPUs (AMD EPYC, AMD EPYC 9755).", "single points in HSE06, then DD-PBE0, with the search for lower states, in our DFT code, 5 runs (112 to 113 atoms): 12 to 20 s each on one H200.", "relaxations of the film with the guest taken out, in r²SCAN at the searches' cutoff, in our DFT code, 5 runs (112 atoms): 304 to 907 s each on 4 vCPUs (AMD EPYC 9755).", "single points in r²SCAN, with the search for lower states, in our DFT code, 5 runs (112 atoms): 40 to 237 s each on 8 vCPUs (AMD EPYC 9755).", "single points in HSE06, then DD-PBE0, with the search for lower states, in our DFT code, 5 runs (113 atoms): 16 to 39 s each on one H100.", "the free atom in r²SCAN, in our DFT code (1 atoms): 227 s on 8 vCPUs (AMD EPYC).", "the free atom in r²SCAN+rVV10, in our DFT code (1 atoms): 298 s on 8 vCPUs (AMD EPYC).", "the free atom in PBEsol, in our DFT code (1 atoms): 52 s on 8 vCPUs (AMD EPYC).", "the free atom in HSE06, in our DFT code (1 atoms): 107 s on 8 vCPUs (AMD EPYC).", "the free atom in DD-PBE0, in our DFT code (1 atoms): 124 s on 8 vCPUs (AMD EPYC).", "the guest's own crystal, relaxed in r²SCAN, in our DFT code (1 atoms): 9 s on 8 vCPUs (AMD EPYC).", "the guest's own crystal, relaxed in r²SCAN+rVV10, in our DFT code (1 atoms): 8 s on 8 vCPUs (AMD EPYC).", "the guest's own crystal, relaxed in PBEsol, in our DFT code (1 atoms): 6 s on 8 vCPUs (AMD EPYC)."]}